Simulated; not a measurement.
{"formula": "Pd9CuAl2", "space_group": "P4/mmm", "property": "optical response and colour of a metal", "method": {"name": "r²SCAN", "program": "dft", "known_error": "In our tests on 21 metals, its reflectance near 633 nm missed the measured one by 4 percentage points in the median, but by 19 to 28 in copper, TiN and AuAl₂, and in an earlier test by 38 in VN."}, "notes": ["The spectrum is that of independent particles, without local fields or spin–orbit coupling. The free electrons' damping isn't calculated, but taken as 0.1 eV. The transitions between bands are smeared by 0.1 eV, and their lifetimes, which would smooth peaks and dips, are left out.", "A reflectance is a flat surface's at normal incidence, and the colour is that of its mirror reflection in daylight. They and ε are means over polarisations. The film is free-standing and has that mean ε, and the sunlight is AM1.5G. The sphere is far smaller than the wavelength, and a value for a range is a mean over photon energy.", "The lowest plasmon is taken as the first energy at which ε₁ rises through zero with an ε₂ under 2, or under 5 if that zero is sharp."], "structure": {"cell": {"a": 3.874, "c": 11.506}, "sites": [["Pd", "1a", 0, 0, 0], ["Pd", "2e", 0, 0.5, 0.5], ["Pd", "2g", 0, 0, 0.3331], ["Pd", "4i", 0, 0.5, 0.1666], ["Cu", "1c", 0.5, 0.5, 0], ["Al", "2h", 0.5, 0.5, 0.3312]], "relaxed_in": "r²SCAN", "starting_structure": "a calculated one from the Alexandria database"}, "values": {"unscreened_plasma_energy_of_free_electrons_eV": 4.49, "least_unscreened_plasma_energy_over_polarisations_eV": 4.25, "polarisation_of_plasmon_and_onset": "none, as they are those of the mean ε", "lowest_plasmon_eV": null, "interband_onset_eV": null, "reflectance_percent": {"450 nm": 58, "550 nm": 64, "633 nm": 65, "650 nm": 65}, "permittivity_at_633_nm": {"ε1": -10, "ε2": 23}, "interband_ε2": {"0.5 eV": 108, "0.75 eV": 64, "1 eV": 38, "1.25 eV": 27, "1.5 eV": 25, "2 eV": 22, "3 eV": 11, "5 eV": 6.1}, "plasmonic_quality_−ε1/ε2_at_633_nm": 0.45, "colour_CIELAB": {"L*": 84, "a*": -1, "b*": 5, "C*": 6}, "sunlight_absorbed_by_an_opaque_piece_percent": 32, "daylight_through_a_10_nm_film_percent": 23, "width_of_hyperbolic_range_eV": 0.0, "absorption_of_a_small_sphere_in_water_um2_per_um3": {"400 to 700 nm": 17, "700 to 1350 nm": 4.4}, "mean_interband_ε2_from_800_to_2500_nm": 47}, "ground_state": {"method": "r²SCAN", "program": "dft", "energy_above_hull_meV_per_atom": 63, "magnetic_order": "none"}, "notes_on_the_results": {"notes": ["The free electrons' plasma energy is 4.49 eV (4.6 across c and 4.3 along c). The mean ε₁ first rises through zero at 6.68 eV, but with an ε₂ of 3.4 that is too damped to count as a plasmon. With such a loss a zero counts only if its width is under a fifth of its energy, and this one's width is more than that energy. The mean ε has no plasmon up to 24 eV.", "The mean ε₂ of the transitions between bands is already over 1 at 0.3 eV, the lowest energy that is looked at, so no onset is given.", "The absorption of a small sphere of it in water has no strong, clear peak between 0.5 and 5 eV, but rises to 78 μm² per μm³ by 5 eV. The sphere's plasmon needs ε₁ near −3.5 and a small ε₂.", "From 6.80 eV to 7.12 eV, ε₁ is negative for one polarisation and positive for another, and that is the widest of several such stretches. But to count as hyperbolic it has to be larger in size than ε₂ in both, and no such range is 0.05 eV wide. Within that stretch it comes nearest at 6.88 eV, where ε is 0.16 + 3.5i across c and −0.04 + 3.5i along c."]}, "run_times": {"this_property": ["r²SCAN single point with independent-particle optics (12 atoms, 384 k-points, 192-point k-mesh for the optics, 195 bands, k·p interpolation between the k-points): 4.8 min on 4 vCPUs (Intel Xeon)."]}}